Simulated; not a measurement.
{"formula": "Gd2W4O15", "space_group": "P2_1/c", "property": "phonon spectrum", "method": {"name": "harmonic phonons by finite displacements in r²SCAN", "program": "The DFT code for the forces and phonopy 4.13 for the interpolation, with our own scripts for the force constants and sums", "known_error": "In our tests of r²SCAN on magnetic insulators, mostly with a U, the highest optical frequency at Γ, without any longitudinal shift, was typically 1% from the measured one and at worst 35% (17 crystals), and the entropy, which lacks the spins' part, up to 22% too low (4)."}, "notes": ["The force constants are from frozen waves at 8 distinct wavevectors, on a superlattice that is at least 13 Å across.", "The LO–TO splitting is from Born charges and ε∞ found by perturbation theory with PBEsol+U, on the crystal as relaxed in PBEsol+U, with a U of 6.2 eV on W, so the longitudinal modes and the highest frequency are less sure than the rest.", "The optical frequencies at Γ are without the shift of the longitudinal modes.", "The sums over the modes are given whether or not the crystal survives to each temperature, and leave out anharmonicity, thermal expansion and the spins' part.", "An instability between the calculated wavevectors could be missed, as could a weak one to a uniform strain.", "The Debye temperature is that of a Debye spectrum with the same mean frequency, and can lie far from the usual one, which rests on the sound waves.", "The dispersion's lines are in the reciprocal axes of the conventional cell, and run from Γ up to the wave that doubles the primitive cell. A point with * is interpolated, which is least sure for the lowest branches, and can make a real mode imaginary. At ζ = 0 the longitudinal modes have their shift for that direction. Only the lowest and the highest modes are listed, and … stands for the rest.", "Wavevectors q are in the reciprocal axes of the conventional cell.", "The values leave out spin–orbit coupling.", "The remaining notes are on the crystal's structure and ground state.", "In a wide-gap oxide of Ti, V, Nb, Ta, Mo or W, the gap in r²SCAN is typically 0 to 15% below the measured edge of absorption, by our tests.", "r²SCAN can choose the wrong magnetic order, or give one to a crystal that really has none."], "caution": "The crystal's structure or ground state is in some doubt; see the notes after the results.", "structure": {"cell": {"a": 6.79, "b": 9.753, "c": 10.765, "beta": 105.64}, "sites": [["Gd", "4e", 0.2893, 0.0239, 0.7234], ["W", "4e", 0.1137, 0.0971, 0.1534], ["W", "4e", 0.4172, 0.7456, 0.9887], ["O", "2a", 0, 0, 0], ["O", "4e", 0.0567, 0.03, 0.2919], ["O", "4e", 0.1104, 0.2227, 0.6469], ["O", "4e", 0.2463, 0.6336, 0.3862], ["O", "4e", 0.2833, 0.6546, 0.0824], ["O", "4e", 0.3749, 0.0584, 0.1783], ["O", "4e", 0.3789, 0.1664, 0.9031], ["O", "4e", 0.4837, 0.1296, 0.6049]], "relaxed_in": "r²SCAN", "starting_structure": "a calculated one from the Materials Project"}, "values": {"has_imaginary_modes": false, "highest_frequency_cm-1": 1011, "optical_frequencies_at_gamma_cm-1": [41, 49, 53, 54, 56, 56, 62, 69, 71, 75, 77, 84, 88, 88, 93, 95, 97, 97, 104, 109, 111, 114, 120, 127, 130, 131, 133, 136, 137, 139, 141, 146, 148, 152, 152, 155, 163, 166, 168, 174, 182, 191, 195, 200, 201, 204, 207, 209, 223, 227, 228, 234, 241, 242, 243, 266, 266, 271, 276, 277, 284, 284, 296, 297, 299, 309, 309, 316, 317, 317, 322, 330, 331, 334, 336, 338, 342, 347, 348, 351, 355, 360, 368, 383, 387, 394, 394, 396, 404, 409, 410, 412, 415, 782, 784, 789, 792, 807, 813, 822, 828, 837, 838, 840, 841, 844, 846, 849, 853, 854, 856, 856, 937, 953, 953, 975, 978, 985, 986, 993, 994, 1007, 1009], "highest_longitudinal_frequency_at_gamma_cm-1": 1011, "frequencies_at_zone_boundary_cm-1": {"q = (0, 0, 1/2)": [30, 30, 37, 37, 43, 43, 52, 52, 57, 57, 66, 66, 75, 75, 86, 86, 94, 94, 98, 98, 103, 103, 106, 106, 114, 114, 124, 124, 128, 128, 134, 134, 146, 146, 149, 149, 158, 158, 163, 163, 170, 170, 179, 179, 192, 192, 203, 203, 204, 204, 215, 215, 226, 226, 237, 237, 248, 248, 269, 269, 274, 274, 279, 279, 289, 289, 303, 303, 312, 312, 317, 317, 320, 320, 329, 329, 335, 335, 340, 340, 349, 349, 356, 356, 361, 361, 385, 385, 395, 395, 402, 402, 407, 407, 415, 415, 785, 785, 787, 787, 822, 822, 827, 827, 837, 837, 841, 841, 845, 845, 850, 850, 856, 856, 944, 944, 953, 953, 976, 976, 984, 984, 994, 994, 1010, 1010], "q = (0, 1/2, 0)": [32, 32, 38, 38, 47, 47, 56, 56, 63, 63, 66, 66, 71, 71, 84, 84, 87, 87, 98, 98, 101, 101, 106, 106, 110, 110, 126, 126, 134, 134, 139, 139, 145, 145, 154, 154, 155, 155, 162, 162, 172, 172, 178, 178, 187, 187, 202, 202, 204, 204, 223, 223, 227, 227, 233, 233, 249, 249, 271, 271, 275, 275, 277, 277, 290, 290, 293, 293, 309, 309, 316, 316, 324, 324, 330, 330, 333, 333, 343, 343, 351, 351, 356, 356, 361, 361, 387, 387, 393, 393, 401, 401, 409, 409, 415, 415, 784, 784, 797, 797, 814, 814, 830, 830, 834, 834, 840, 840, 848, 848, 853, 853, 855, 855, 930, 930, 961, 961, 979, 979, 990, 990, 993, 993, 1008, 1008], "q = (0, 1/2, 1/2)": [32, 32, 34, 34, 43, 43, 52, 52, 57, 57, 67, 67, 76, 76, 88, 88, 96, 96, 96, 96, 101, 101, 108, 108, 119, 119, 120, 120, 132, 132, 136, 136, 144, 144, 155, 155, 156, 156, 160, 160, 169, 169, 175, 175, 188, 188, 199, 199, 207, 207, 224, 224, 226, 226, 239, 239, 245, 245, 271, 271, 272, 272, 280, 280, 290, 290, 292, 292, 309, 309, 314, 314, 328, 328, 330, 330, 334, 334, 340, 340, 352, 352, 355, 355, 362, 362, 386, 386, 396, 396, 401, 401, 409, 409, 414, 414, 784, 784, 789, 789, 819, 819, 831, 831, 833, 833, 842, 842, 843, 843, 854, 854, 854, 854, 944, 944, 948, 948, 979, 979, 989, 989, 991, 991, 1010, 1010], "q = (1/2, 1/2, 0)": [35, 35, 48, 48, 51, 51, 56, 56, 69, 69, 74, 74, 75, 75, 80, 80, 87, 87, 93, 93, 103, 103, 107, 107, 107, 107, 116, 116, 128, 128, 133, 133, 143, 143, 153, 153, 156, 156, 160, 160, 167, 167, 175, 175, 186, 186, 199, 199, 202, 202, 219, 219, 229, 229, 231, 231, 251, 251, 264, 264, 274, 274, 284, 284, 294, 294, 305, 305, 313, 313, 317, 317, 319, 319, 327, 327, 334, 334, 344, 344, 350, 350, 357, 357, 368, 368, 389, 389, 402, 402, 408, 408, 413, 413, 418, 418, 774, 774, 798, 798, 813, 813, 831, 831, 838, 838, 841, 841, 845, 845, 850, 850, 853, 853, 923, 923, 951, 951, 983, 983, 989, 989, 994, 994, 1010, 1010], "q = (1/2, 0, 1/2)": [39, 39, 48, 48, 53, 53, 60, 60, 66, 66, 70, 70, 72, 72, 86, 86, 87, 87, 92, 92, 97, 97, 104, 104, 106, 106, 118, 118, 124, 124, 132, 132, 147, 147, 153, 153, 156, 156, 162, 162, 172, 172, 178, 178, 184, 184, 194, 194, 212, 212, 217, 217, 227, 227, 235, 235, 248, 248, 262, 262, 273, 273, 290, 290, 295, 295, 303, 303, 308, 308, 317, 317, 318, 318, 330, 330, 335, 335, 340, 340, 354, 354, 356, 356, 370, 370, 390, 390, 401, 401, 408, 408, 413, 413, 418, 418, 778, 778, 793, 793, 810, 810, 829, 829, 838, 838, 839, 839, 841, 841, 853, 853, 862, 862, 917, 917, 960, 960, 980, 980, 984, 984, 998, 998, 1010, 1010], "q = (1/2, 1/2, 1/2)": [40, 40, 45, 45, 47, 47, 61, 61, 62, 62, 72, 72, 73, 73, 83, 83, 88, 88, 90, 90, 103, 103, 105, 105, 111, 111, 111, 111, 135, 135, 139, 139, 146, 146, 149, 149, 155, 155, 159, 159, 167, 167, 176, 176, 185, 185, 201, 201, 202, 202, 217, 217, 229, 229, 230, 230, 252, 252, 263, 263, 271, 271, 288, 288, 294, 294, 305, 305, 312, 312, 316, 316, 320, 320, 329, 329, 336, 336, 338, 338, 352, 352, 356, 356, 369, 369, 390, 390, 403, 403, 405, 405, 416, 416, 418, 418, 774, 774, 799, 799, 810, 810, 832, 832, 835, 835, 844, 844, 845, 845, 851, 851, 852, 852, 917, 917, 964, 964, 977, 977, 987, 987, 997, 997, 1010, 1010], "q = (1/2, 0, 0)": [43, 45, 49, 50, 50, 56, 58, 61, 62, 65, 66, 70, 75, 78, 79, 81, 85, 85, 89, 92, 97, 99, 99, 103, 105, 111, 111, 126, 132, 134, 135, 138, 139, 147, 151, 152, 154, 154, 155, 162, 171, 174, 175, 180, 182, 189, 194, 200, 206, 210, 213, 219, 227, 230, 231, 236, 240, 257, 258, 268, 271, 273, 283, 290, 291, 298, 301, 306, 311, 312, 315, 318, 319, 321, 329, 331, 334, 336, 339, 343, 351, 353, 359, 363, 365, 368, 388, 391, 400, 402, 407, 407, 409, 415, 418, 422, 771, 782, 792, 794, 815, 816, 827, 831, 832, 836, 838, 839, 842, 845, 851, 854, 860, 862, 908, 941, 942, 954, 976, 984, 990, 992, 993, 997, 1009, 1010]}, "dispersion_cm-1": {"(ζ, 0, 0)": {"ζ = 0": [0, 0, 0, 41, 49, 53, 54, 56, 56, 62, 69, 71, 75, 77, 87, 88, 88, "…", 993, 994, 996, 1007, 1009], "ζ = 1/4*": [24, 29, 40, 44, 51, 53, 56, 59, 59, 65, 67, 68, 72, 75, 77, "…", 991, 994, 997, 1008, 1008], "ζ = 1/2": [43, 45, 49, 50, 50, 56, 58, 61, 62, 65, 66, 70, 75, 78, 79, "…", 992, 993, 997, 1009, 1010]}, "(0, ζ, 0)": {"ζ = 0": [0, 0, 0, 42, 49, 53, 54, 56, 56, 61, 69, 71, 75, 77, 84, 88, 88, 93, "…", 991, 993, 994, 1007, 1009], "ζ = 1/4*": [18, 21, 34, 39, 48, 49, 52, 58, 58, 62, 63, 68, 74, 76, 84, "…", 991, 992, 993, 1007, 1009], "ζ = 1/2": [32, 32, 38, 38, 47, 47, 57, 57, 63, 63, 66, 66, 71, 71, 84, 84, 87, 87, 98, 98, 101, 101, 106, 106, 110, 110, 126, 126, 134, 134, "…", 961, 961, 979, 979, 990, 990, 993, 993, 1008, 1008]}, "(0, 0, ζ)": {"ζ = 0": [0, 0, 0, 41, 49, 53, 54, 56, 56, 61, 69, 71, 75, 77, 84, 88, 88, "…", 986, 993, 994, 1009, 1010], "ζ = 1/4*": [16, 19, 24, 42, 44, 51, 52, 54, 56, 60, 68, 69, 75, 78, 87, "…", 985, 993, 994, 1009, 1010], "ζ = 1/2": [30, 30, 37, 37, 43, 43, 52, 52, 57, 57, 66, 66, 75, 75, 86, 86, 94, 94, 98, 98, 103, 103, 106, 106, 114, 114, 124, 124, 128, 128, "…", 953, 953, 976, 976, 984, 984, 994, 994, 1010, 1010]}}, "density_of_states": {"bin_width_cm-1": 100, "percent_of_modes": [17, 21, 15, 18, 5, 0, 0, 3, 11, 8, 2]}, "mean_frequency_cm-1": 375, "mean_frequency_by_element_cm-1": {"Gd": 135, "W": 201, "O": 453}, "debye_temperature_of_the_mean_frequency_K": 719, "widest_gap_cm-1": 344, "branch_groups": [{"branches": 86, "range_cm-1": [0, 371], "kinetic_energy_percent": {"O": 61, "W": 25, "Gd": 14}}, {"branches": 10, "range_cm-1": [383, 427], "kinetic_energy_percent": {"O": 96}}, {"branches": 18, "range_cm-1": [771, 862], "kinetic_energy_percent": {"O": 89, "W": 11}}, {"branches": 10, "range_cm-1": [900, 999], "kinetic_energy_percent": {"O": 95}}, {"branches": 2, "range_cm-1": [1007, 1011], "kinetic_energy_percent": {"O": 99}}], "zero_point_energy_meV_per_atom": 69.7, "vibrational_free_energy_meV_per_atom": {"50 K": 69, "100 K": 66, "200 K": 54, "298 K": 33, "600 K": -65, "1000 K": -250}, "vibrational_entropy_J_per_K_mol_atoms": {"50 K": 2.8, "100 K": 7.8, "200 K": 16.7, "298 K": 23.5, "600 K": 38.1, "1000 K": 50.0}, "isochoric_heat_capacity_J_per_K_mol_atoms": {"50 K": 4.8, "100 K": 9.9, "200 K": 15.6, "298 K": 18.6, "600 K": 22.6, "1000 K": 24.0}, "isochoric_specific_heat_at_298_K_J_per_g_K": 0.303, "mean_on_site_force_constant_N_per_m": {"Gd": 210, "W": 1031, "O": 282}, "rms_displacement_along_one_axis_at_298_K_Å": {"Gd": 0.083, "W": 0.087, "O": 0.126}, "rms_displacement_along_one_axis_at_0_K_Å": {"Gd": 0.033, "W": 0.032, "O": 0.065}, "rms_displacement_by_axis_at_298_K_Å": {"Gd": {"a": 0.082, "b": 0.079, "c": 0.086}, "W": {"a": 0.087, "b": 0.086, "c": 0.089}, "O": {"a": 0.117, "b": 0.13, "c": 0.131}}}, "ground_state": {"method": "r²SCAN", "program": "dft", "energy_above_hull_meV_per_atom": 24, "magnetic_order": "antiferromagnetic", "kind_of_order_is_decided_in_this_method": false}, "notes_on_the_results": {"notes": ["The zone's boundary is listed only where a wave doubles the cell. The softest mode there has 54% of its kinetic energy on W, 26% on Gd and 20% on O, and moves the atoms mostly along a. O moves furthest.", "The forces are those of its calculated antiferromagnetic order at 0 K.", "The remaining notes are on the crystal's structure and ground state.", "The magnetic order is undecided, since the lowest states are too close to rank with confidence."]}, "run_times": {"this_property": ["r²SCAN single point, 294 runs (spin-polarised): from 26 s to 1.8 min (both of those: 42 atoms, 16 k-points) on 16 vCPUs, summing to 5.6 h.", "PBEsol+U single point (42 atoms, 16 k-points, spin-polarised): 22 s on 16 vCPUs (AMD EPYC).", "PBEsol+U single point (42 atoms, 60 k-points, spin-polarised): 12 min on 4 vCPUs (AMD EPYC 7R43).", "PBEsol+U relaxation (42 atoms, 16 k-points, spin-polarised, 7 steps): 6.7 min on 4 vCPUs (Intel Xeon Platinum 8175M).", "PBEsol+U single point with band energies, 2 runs (42 atoms, 60 k-points, spin-polarised): 2.0 min (bands at 21 k-points) and 2.4 min (bands at 47 k-points) on 16 vCPUs (AMD EPYC).", "PBEsol+U DFPT permittivity and Born charges with their ground state (42 atoms, 16 k-points, spin-polarised): 14 min on 16 vCPUs (AMD EPYC).", "phonopy, phonon spectrum and thermal properties from given force constants (42 atoms): 14 s on 4 vCPUs (AMD EPYC).", "phonopy, phonon density of states from given force constants (42 atoms): 5 s on 4 vCPUs (AMD EPYC).", "phonopy, phonon dispersion from given force constants (42 atoms): 3 s on 4 vCPUs (AMD EPYC).", "Together these used 96 vCPU-hours."]}}